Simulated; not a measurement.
{"formula": "MgP", "space_group": "P4_2/mnm", "property": "refractive index and optical absorption", "method": {"name": "r²SCAN by independent particles, moved to HSE06's gap, without excitons, local fields, phonons or spin–orbit coupling", "program": "dft", "known_error": "In our tests on 54 crystals with direct gaps over 1.2 eV, it missed the refractive index measured below the gap by 3% on average, while Abbe numbers were about a quarter too high, and absorption near the edge was often only half the measured."}, "notes": ["Local fields, which are strong in a molecule or a molecular ion, would lower the index most along its bonds, and can halve the birefringence.", "The onsets share the error of HSE06's gap. In our tests on 150 semiconductors to which it gave 1 to 4 eV, HSE06 missed the measured gap by 0.3 eV on average, and was up to about 1 eV too narrow in ionic ones.", "Coordinates of k are in the reciprocal axes of the conventional cell."], "caution": "Some of these results are doubtful; see the notes after them.", "values": {"refractive_index_at_long_wavelengths": 2.56, "electronic_permittivity": 6.55, "refractive_index_at_589_nm": 2.95, "refractive_index_at_589_nm_by_polarisation": {"across c": 2.99, "along c": 2.86}, "birefringence_at_long_wavelengths": 0.098, "birefringence_at_589_nm": 0.126, "abbe_number": null, "onset_of_direct_absorption_at_1_per_μm_eV": 2.12, "onset_above_band_gap_eV": 0.78, "onset_of_direct_absorption_at_10_per_μm_eV": 2.79, "direct_absorption_at_589_nm_per_μm": 0.51, "efficiency_of_an_ideal_solar_cell_0.5_μm_thick_by_direct_absorption_percent": 11.2}, "structure": {"cell": {"a": 5.305, "c": 6.412}, "sites": [["Mg", "4d", 0, 0.5, 0.25], ["P", "4f", 0.1488, 0.1488, 0]], "relaxed_in": "r²SCAN", "starting_structure": "a calculated one from the Alexandria database"}, "ground_state": {"method": "r²SCAN", "program": "dft", "energy_above_hull_meV_per_atom": 76, "magnetic_order": "none"}, "notes_on_the_results": {"notes": ["Every transition is moved up by 0.46 eV, which makes the least direct gap 2.10 eV, as in HSE06. The band gap in HSE06 is 1.34 eV, and without phonons nothing is absorbed between the two.", "The transition across r²SCAN's least direct gap, at a point near k = (0.32, 0.32, 0), is weak: its Kane energy 2|p|²/m is 0.85 eV, as a mean over polarisations (1.3 across c and 0.00 along c). The first transition at that point whose mean Kane energy is 1 eV or more lies 1.82 eV higher.", "The polarisations' onsets lie close together: their spread, from where one reaches 1 per μm to where all do, is 0.05 eV.", "Up to 9 eV, the mean ε₂, smoothed, has a peak of 15 at 5.6 eV.", "Light of 589 nm lies above the direct gap, so the index there is the real part of a complex one, which we haven't tested and which can change fast with the wavelength. The mean index rises by 0.1641 from 656 to 486 nm, for an Abbe number of 11.9, which doesn't count, since the crystal absorbs at or near those wavelengths.", "Sunlight (AM1.5G) offers 35.0 mA/cm² above the band gap of 1.34 eV, of which a film 500 nm thick on a mirror, with no reflection at its front, absorbs 12.0 by direct transitions. With only the radiative loss of a perfect absorber with that gap, a film's efficiency would be 11.2%. With so indirect a gap a real film also absorbs with a phonon's help, as silicon does, and could be far more efficient.", "The remaining notes are on the crystal's structure and ground state.", "At its size, the gap in r²SCAN is typically 20 to 40% too narrow, by our tests, and can be under half the real one."]}, "run_times": {"this_property": ["HSE06 single point with band energies (8 atoms, 5×5×5 k-mesh, bands at 5 k-points): 14 s on 16 vCPUs (AMD EPYC).", "r²SCAN single point with independent-particle optics, 2 runs (8 atoms, 96 k-points): 5 s (1 k-point for the optics, 14 empty bands) and 51 s (35 empty bands) on 4 vCPUs (AMD EPYC).", "Together these used 7.5 vCPU-minutes."]}}